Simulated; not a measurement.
{"formula": "Rb3AuGe4", "space_group": "Pmmn", "property": "elastic stiffness", "method": {"name": "r²SCAN, from the stresses under strains of about 1% with the atoms relaxed, at 0 K", "program": "dft", "known_error": "In our tests of r²SCAN on semiconductors and insulators without moments, the bulk modulus was typically 6% from the measured one (167 crystals), and the shear modulus 4%, mostly too high (57)."}, "notes": ["The constants are the independent ones, in Voigt's notation, with x along a and y in the plane of a and b.", "The first three moduli are a polycrystal's, as Hill's means of Reuss's and Voigt's bounds, and they give the sound speeds and the Debye temperature. The hydrostatic bulk modulus is a single crystal's, in the limit of zero pressure. The minimum conductivity is Cahill's estimate of what vibrations alone would carry in the same solid fully disordered, at high temperature, and isn't the crystal's.", "An elastically stable crystal can still have unstable vibrations.", "The values leave out spin–orbit coupling.", "The remaining notes are on the crystal's structure and ground state.", "In an intermetallic compound, boride, carbide or silicide of a transition metal, the gap in r²SCAN can be too wide as well as too narrow."], "structure": {"origin_choice": 2, "cell": {"a": 6.943, "b": 12.505, "c": 6.136}, "sites": [["Rb", "2a", 0.25, 0.25, 0.0705], ["Rb", "4e", 0.25, 0.0149, 0.6661], ["Au", "2b", 0.25, 0.75, 0.8096], ["Ge", "4e", 0.25, 0.6404, 0.1724], ["Ge", "4f", 0.5543, 0.25, 0.5576]], "relaxed_in": "r²SCAN", "starting_structure": "a measured one from the Crystallography Open Database"}, "values": {"bulk_modulus_GPa": 20.3, "shear_modulus_GPa": 10.3, "young_modulus_GPa": 26.3, "poisson_ratio": 0.28, "elastically_stable": true, "elastic_constants_GPa": {"C11": 32.4, "C12": 11.5, "C13": 8.9, "C22": 26.3, "C23": 9.2, "C33": 79.3, "C44": 8.0, "C55": 6.0, "C66": 8.4}, "density_g_per_cm3": 4.64, "hydrostatic_bulk_modulus_GPa": 18.6, "bulk_modulus_bounds_GPa": [18.6, 21.9], "shear_modulus_bounds_GPa": [8.8, 11.7], "universal_anisotropy_index": 1.8, "bulk_over_shear_modulus": 1.98, "young_moduli_along_x_y_z_GPa": [27.1, 21.7, 75.2], "linear_compressibilities_along_x_y_z_per_TPa": [19.3, 27.0, 7.31], "longitudinal_sound_speed_km_per_s": 2.7, "transverse_sound_speed_km_per_s": 1.49, "mean_sound_speed_km_per_s": 1.66, "debye_temperature_K": 153, "minimum_lattice_thermal_conductivity_W_per_m_K": 0.31}, "ground_state": {"method": "r²SCAN", "program": "dft", "energy_above_hull_meV_per_atom": 0, "magnetic_order": "none"}, "run_times": {"this_property": ["r²SCAN relaxation in a fixed cell for the elastic constants, 7 runs (16 atoms, 48 k-points): from 12 s (3 steps) to 32 s (5 steps) on 16 vCPUs (AMD EPYC), summing to 2.8 min."]}}